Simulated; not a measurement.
{"formula": "Sr2ErCu2GaO7", "space_group": "Ima2", "property": "electric field gradients and quadrupole couplings", "method": {"name": "r²SCAN+U (U = 3 eV on Cu)", "program": "our DFT code", "known_error": "In our tests on 74 crystals, none a known magnet or with a U, 83 quadrupole couplings lay typically 10% from the measured ones, but small ones can be far off, and in four salts with nearly degenerate d orbitals Fe's Mössbauer splittings were mostly 1.6 to 3 times too large."}, "notes": ["The gradients are for atoms at rest. Vzz is the tensor's principal value of largest size. A coupling is the size of eQVzz/h, for the isotope's tabulated quadrupole moment Q (Stone, IAEA, INDC(NDS)-0833, 2021). A site's number counts its element's sites in the structure's order.", "The gradients are those of the magnetic state, whose order, uneven filling of the orbitals or slight distortion can give a site a gradient or an asymmetry that the structure's symmetry forbids. Where it makes a site's atoms differ, the largest is given. An NQR line leaves out the hyperfine field of that order, which would split it.", "Any hyperfine field from the 4f moments of Er is left out.", "The remaining notes are on the crystal's structure and ground state.", "Er is calculated as trivalent, with its 4f electrons held in the core, so their moment and levels are left out. Its PAW file is pslibrary's, regenerated with an added f projector that was set by agreement with VASP.", "In our tests on ten oxides and oxychlorides of divalent Cu, the gap in r²SCAN with a U missed measured ones by 0.4 eV on average, and was from 1.0 too narrow to 0.4 too wide.", "r²SCAN+U can choose the wrong magnetic order, or give one to a crystal that really has none."], "caution": "Some of these results are doubtful; see the notes after them.", "structure": {"cell": {"a": 22.836, "b": 5.457, "c": 5.367}, "sites": [["Sr", "8c", 0.1504, 0.0152, 0], ["Er", "4a", 0, 0, 0.002], ["Cu", "8c", 0.0714, 0.5007, 0.0038], ["Ga", "4b", 0.25, 0.5701, 0.96], ["O", "4b", 0.25, 0.6166, 0.6098], ["O", "8c", 0.061, 0.2365, 0.2406], ["O", "8c", 0.0633, 0.764, 0.7682], ["O", "8c", 0.1759, 0.0414, 0.5244]], "relaxed_in": "r²SCAN+U (U = 3 eV on Cu)", "starting_structure": "a calculated one from the Materials Project"}, "values": {"sites": {"Sr": {"Vzz_1e21_V_per_m2": -3.47, "asymmetry": 0.43, "isotope": "87Sr", "quadrupole_coupling_size_MHz": 25.6, "highest_NQR_line_MHz": 4.2}, "Er": {"Vzz_1e21_V_per_m2": null}, "Cu": {"Vzz_1e21_V_per_m2": -9.24, "asymmetry": 0.05, "Vzz_axis": "along a", "isotope": "63Cu", "quadrupole_coupling_size_MHz": 49.2, "highest_NQR_line_MHz": 24.6}, "Ga": {"Vzz_1e21_V_per_m2": -9.31, "asymmetry": 0.22, "isotope": "69Ga", "quadrupole_coupling_size_MHz": 38.5, "highest_NQR_line_MHz": 19.4}, "O1": {"Vzz_1e21_V_per_m2": 6.79, "asymmetry": 0.86, "isotope": "17O", "quadrupole_coupling_size_MHz": 4.2, "highest_NQR_line_MHz": 1.14}, "O2": {"Vzz_1e21_V_per_m2": 9.24, "asymmetry": 0.2, "isotope": "17O", "quadrupole_coupling_size_MHz": 5.72, "highest_NQR_line_MHz": 1.7}, "O3": {"Vzz_1e21_V_per_m2": 9.33, "asymmetry": 0.21, "isotope": "17O", "quadrupole_coupling_size_MHz": 5.77, "highest_NQR_line_MHz": 1.72}, "O4": {"Vzz_1e21_V_per_m2": 7.27, "asymmetry": 0.16, "isotope": "17O", "quadrupole_coupling_size_MHz": 4.5, "highest_NQR_line_MHz": 1.34}}}, "ground_state": {"method": "r²SCAN+U", "program": "our DFT code", "energy_above_hull_meV_per_atom": 2, "magnetic_order_without_4f_moments": "antiferromagnetic"}, "notes_on_the_results": {"notes": ["In 10²¹ V/m², Vzz comes out as −6.15 (asymmetry 0.23) at Er. That isn't given as a value, since the 4f electrons are frozen as a round shell, which leaves out their own gradient.", "Among the atoms of Cu, Vzz lies along 4 different directions.", "By Löwdin's projections, Cu's d orbitals hold 9.32 electrons, and dxy + dx²−y² − (dxz + dyz)/2 − dz² is −0.55, with z along the axis of Vzz. These counts move charge from anions to cations, so they compare only between sites with like neighbours, and to about 0.03 electron. A positive imbalance makes Vzz more positive, but uneven p orbitals, which aren't counted, often outweigh it.", "Where the asymmetry is near 1, Vzz's sign and axis say little.", "The remaining notes are on the crystal's structure and ground state.", "The electrons with a U may settle in several states, and this is the lowest that a search found in this cell."]}, "run_times": {"this_property": ["Our DFT code, r²SCAN+U single point with electric field gradients (26 atoms, 147 k-points, spin-polarised): 87 s on 16 vCPUs (AMD EPYC).", "Our DFT code, r²SCAN+U single point (26 atoms, 147 k-points, spin-polarised): 2.0 min on 16 vCPUs (AMD EPYC).", "Together these used 56 vCPU-minutes."]}}